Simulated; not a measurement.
{"formula": "Cu6SnO8", "space_group": "Fm-3m", "property": "Mössbauer parameters", "of": {"nucleus": "119Sn"}, "method": {"name": "r²SCAN", "program": "dft", "known_error": "In our tests its isomer shifts missed 27 measured ones by 0.12 mm/s on average, and its splittings were typically a quarter off, and too large for tin(II)."}, "notes": ["The parameters are for atoms at rest. Velocities are for the γ ray of 23.87 keV. They are calculated without the U, on the structure and in the magnetic order that r²SCAN+U gave. The splitting has the sign of eQVzz, for the excited level's tabulated quadrupole moment Q of −132 mb (Stone, IAEA, INDC(NDS)-0833, 2021).", "The hyperfine field rests on the calculated magnetic order, leaves out its orbital and dipolar parts, and isn't given as a value. At Sb in Pd₂MnSb it was 15% too large (Phys. Rev. C 13, OSTI 7362589).", "The isomer shift is against CaSnO₃ or SnO₂, from the density at the nucleus by a straight line that is fitted to the measured shifts of 27 sites. How well it ranks similar crystals hasn't been tested.", "Spin–orbit coupling is left out, which can move the gradients at and beside Sn. In our tests it moved some heavy elements' by next to nothing, and Bi's in Bi₂Se₃ by over half.", "The gradients are those of the magnetic state, whose order, uneven filling of the orbitals or slight distortion can give a site a gradient or an asymmetry that the structure's symmetry forbids.", "The remaining notes are on the crystal's structure and ground state.", "In our tests on ten oxides and oxychlorides of divalent Cu, the gap in r²SCAN with a U missed measured ones by 0.4 eV on average, and was from 1.0 too narrow to 0.4 too wide.", "r²SCAN+U can choose the wrong magnetic order, or give one to a crystal that really has none."], "caution": "The crystal's structure or ground state is in some doubt; see the notes after the results.", "values": {"sites": {"Sn": {"isomer_shift_mm_per_s": 0.38, "quadrupole_splitting_mm_per_s": 0.0, "Vzz_1e21_V_per_m2": 0.05, "asymmetry": 0.0, "Vzz_axis": "along ⟨100⟩", "contact_hyperfine_field_T": null}}}, "structure": {"cell": {"a": 9.167}, "sites": [["Cu", "24d", 0, 0.25, 0.25], ["Sn", "4a", 0, 0, 0], ["O", "32f", 0.1391, 0.1391, 0.1391]], "relaxed_in": "r²SCAN+U (U = 3 eV on Cu)", "starting_structure": "a calculated one from the Materials Project"}, "ground_state": {"method": "r²SCAN+U", "program": "dft", "energy_above_hull_meV_per_atom": 57, "magnetic_order": "antiferromagnetic"}, "notes_on_the_results": {"notes": ["At Sn the calculation gives a contact hyperfine field of zero.", "By Löwdin's projections, Sn's valence shell holds 0.93 s and 1.50 p electrons, of which the p orbital along the axis of Vzz holds 0.50 electrons, and the two across it 0.50 each on average. These counts move charge from anions to cations, so they compare only between sites with like neighbours, and to about 0.03 electron. In our tests an imbalance of under 0.2 electron followed the gradient poorly. In a few test crystals an s electron was worth about +3.6 mm/s of shift, and a p electron −0.4.", "The structure's symmetry would allow no gradient at Sn, but the magnetic order, or a distortion too slight to be shown, breaks that symmetry.", "The remaining notes are on the crystal's structure and ground state.", "The crystal's relaxation began in space group R-3m with 15 atoms in the primitive cell, and ended within 0.03 Å of the higher symmetry of space group Fm-3m.", "In its magnetic order, a distortion shifts atoms by up to 0.07 Å, which is averaged out in the structure that is given.", "The electrons with a U may settle in several states, and this is the lowest that a search found in this cell."]}, "run_times": {"this_property": ["r²SCAN single point, 3 runs (30 atoms, spin-polarised): from 50 s (24 k-points) to 2.6 min (96 k-points) on 16 vCPUs (AMD EPYC), summing to 5.9 min.", "r²SCAN single point with electric field gradients (30 atoms, 96 k-points, spin-polarised): 2.4 min on 16 vCPUs (AMD EPYC).", "Together these used 2.2 vCPU-hours."]}}